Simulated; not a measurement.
{"formula": "La2MnGaO6", "space_group": "P2_1/c", "property": "refractive index and optical absorption", "method": {"name": "r²SCAN+U by independent particles, moved to HSE06's gap, without excitons, local fields, phonons or spin–orbit coupling", "program": "dft", "known_error": "We have no test on magnets, and in our tests on 54 other crystals with direct gaps over 1.2 eV, it missed the refractive index measured below the gap by 3% on average."}, "notes": ["In a magnet one shift for all transitions is crude, and those within an ion's own shell, which colour many such crystals, are missing. r²SCAN+U misplaces the f levels of La, so the transitions from or to them are unreliable.", "The onsets share the error of HSE06's gap. In our tests on 44 magnetic insulators of 3d metals, HSE06 missed the measured gap, mostly an edge of absorption, by 0.7 eV on average, and was usually too wide.", "Coordinates of k are in the reciprocal axes of the conventional cell.", "The remaining notes are on the crystal's structure and ground state.", "In our tests on oxides, the gap in r²SCAN with a U missed measured ones by 0.5 eV on average, and was about as often too wide as too narrow.", "r²SCAN+U can choose the wrong magnetic order, or give one to a crystal that really has none."], "caution": "Some of these results are doubtful; see the notes after them.", "values": {"refractive_index_at_long_wavelengths": 2.14, "electronic_permittivity": 4.58, "refractive_index_at_589_nm": 2.21, "refractive_index_at_589_nm_by_polarisation": {"at 54° from c": 2.14, "along b": 2.22, "at 21° from a": 2.27}, "birefringence_at_long_wavelengths": 0.124, "birefringence_at_589_nm": 0.13, "abbe_number": null, "onset_of_direct_absorption_at_1_per_μm_eV": 2.96, "onset_above_band_gap_eV": 0.51, "onset_of_direct_absorption_at_10_per_μm_eV": 3.1, "direct_absorption_at_589_nm_per_μm": 0, "efficiency_of_an_ideal_solar_cell_0.5_μm_thick_by_direct_absorption_percent": 3.8}, "structure": {"cell": {"a": 5.471, "b": 5.462, "c": 9.683, "beta": 123.35}, "sites": [["La", "4e", 0.2407, 0.0257, 0.7483], ["Mn", "2a", 0, 0, 0], ["Ga", "2d", 0.5, 0, 0.5], ["O", "4e", 0.1763, 0.2247, 0.4603], ["O", "4e", 0.2319, 0.717, 0.4582], ["O", "4e", 0.3406, 0.0111, 0.2659]], "relaxed_in": "r²SCAN+U (U = 1.7 eV on Mn)", "starting_structure": "a calculated one from the Materials Project"}, "ground_state": {"method": "r²SCAN+U", "program": "dft", "energy_above_hull_meV_per_atom": 15, "magnetic_order": "ferromagnetic"}, "notes_on_the_results": {"notes": ["Every transition is moved up by 1.45 eV, which makes the least direct gap 2.96 eV, as in HSE06. The band gap in HSE06 is 2.45 eV, and without phonons nothing is absorbed between the two.", "The transition across r²SCAN+U's least direct gap, at the zone-boundary point k = (0.5, 0.5, 0), is weak: its Kane energy 2|p|²/m is 0.44 eV, as a mean over polarisations. Several states lie at each end, and the Kane energy is summed over those at one end. No transition at that point up to 3.0 eV higher has a mean Kane energy of 1 eV.", "Some polarisation reaches 1 per μm at 2.96 eV, and at 3.09 eV all of them do, a spread of 0.13 eV. The first polarisation lies perpendicular to the ab plane and the last along b, 90° apart.", "Up to 10 eV, the mean ε₂, smoothed, has peaks of 1.6 at 3.2 eV, 2.3 at 5.0 eV and 5.5 at 7.4 eV.", "The mean index rises by 0.0740 from 656 to 486 nm, for an Abbe number of 16.4, which doesn't count, since with phonons the crystal would absorb some of that light across its indirect gap.", "Sunlight (AM1.5G) offers 6.8 mA/cm² above the band gap of 2.45 eV, of which a film 500 nm thick on a mirror, with no reflection at its front, absorbs 2.0 by direct transitions. With only the radiative loss of a perfect absorber with that gap, a film's efficiency would be 3.8%. With so indirect a gap a real film also absorbs with a phonon's help, as silicon does, and could be far more efficient.", "The remaining notes are on the crystal's structure and ground state.", "The gap depends on the magnetic order: on the k-points of the final runs in r²SCAN+U, an order with opposed spins at +1.0 meV per Mn has a gap about 0.4 eV wider than the given order's."]}, "run_times": {"this_property": ["HSE06 single point with band energies (20 atoms, 32 k-points, bands at 1 k-point, spin-polarised): 63 s on 16 vCPUs (AMD EPYC).", "r²SCAN+U single point with independent-particle optics, 2 runs (20 atoms, 160 k-points, spin-polarised): 44 s (1 k-point for the optics, 86 empty bands) and 21 min (113 empty bands) on 16 vCPUs (AMD EPYC).", "Together these used 6.1 vCPU-hours."]}}